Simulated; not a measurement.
{"defect": "a dangling bond on N, backed by two Si", "passivant": "F", "place": "3.3 Å into the amorphous Si₃N₄ from interface 1, the metal face, (0001), of Al₀.₂₅Ga₀.₇₅N under Si₃N₄", "stack": "Si₃N₄ on the polar faces of Al₀.₂₅Ga₀.₇₅N", "series": ["one dangling bond's passivants (at H170, a dangling bond on N, backed by two Si) in a stack of Si₃N₄ on the polar faces of Al₀.₂₅Ga₀.₇₅N, by the passivant", "F on the dangling bonds in a stack of Si₃N₄ on the polar faces of Al₀.₂₅Ga₀.₇₅N"], "model": "The clean cell has 292 atoms and is 11.5 × 11.5 Å in the plane. It repeats 12 Å of Al₀.₂₅Ga₀.₇₅N and 11 Å of amorphous Si₃N₄, with no vacuum. In the plane the Al₀.₂₅Ga₀.₇₅N has r²SCAN's lattice constant of GaN (a = 3.184 Å). About a quarter of each plane's cations are Al, at random, but its band edges are an ordered alloy's. The film is one small network of about 3.0 g/cm³, which stands in for the glass. 10% of its atoms are H, which its band edges and permittivity leave out. Interface 1 has ten Ga–N and three Al–N bonds to the film. Interface 2 has seven N–Si bonds to the film, with three threefold N atoms left unbonded to it. Both faces' bonding was chosen by counting electrons, to fill every bond and to offset the crystal's polarisation. In r²SCAN the highest filled level, which lies mostly on N in the film, is 0.5 eV over the channel's valence edge. The cell has one twofold N atom, five fourfold N atoms and one fivefold Si atom. The cell has the bonds of a model of Si₃N₄ on the polar faces of GaN. That is one of 48 networks that were annealed by switching bonds under a model of springs, with 21 H atoms on chosen sorts of site. The learned potential PET-MAD relaxed the lowest, and r²SCAN chose among eight for a low energy, a clean gap, a small field in the channel and a usual density. The cell was aged until 47 anneals and pushes with PET-MAD proposed nothing that r²SCAN put 0.01 eV lower. r²SCAN then relaxed its atoms and its period. A real interface has many local structures, and this is only one.", "method": "Plane-wave PAW DFT in our DFT code, with waves that fade out about a cutoff of 510 eV and end at 561, the one k-point (¼, ¼, ¼) and 0.01 eV of Gaussian smearing. The meta-GGA r²SCAN and the screened hybrid HSE06 each relaxed all the atoms, at a fixed lattice. The learned potential PET-MAD, which knows no charge, relaxed 20 starts of the bare defect and 40 with the passivant, and proposed their forms. Rough neutral single points, and then the relaxed states' orbitals, suggested which charges could be stable with the Fermi level between about 0.3 and 5.0 eV on HSE06's scale below. No charge past ±4 was tried, nor past ±2 in a cell that differs from the clean one only by an O atom or an added H. r²SCAN relaxed the likeliest forms, and any that were built by rule, with the charge +1, 0 or −1 when bare and 0, −1 or −2 with the passivant. In each charge that the passivated one held, it also relaxed any new form among the lowest two that another learned potential found from those forms and 32 or more distortions. For the passivated defect that search had two rounds, whose starts and forms are counted together, repeats included. The second had more and other distortions, and handed up to twice as many forms to r²SCAN. HSE06 relaxed the lowest of them, and further starts. Each charge's lowest state was then solved again with a free spin and a search for lower electronic states. A charge counts only if it stays at the defect, and its periodic images are removed by this study's own solution of Komsa and Pasquarello's model for layered dielectrics. The single points are only of the charges that HSE06 holds. So small a cell can't show a shallow level. A layer's band edges are calculated apart, in the same functional on a k-mesh, and lined up by the potential at its inner atoms. They are the bulk material's, and lack a thin layer's confinement, though a monolayer's are those of the lone sheet. A crystal's have r²SCAN's shift from spin–orbit coupling, which nothing else has, and a glass's lie in the tails of its bands. No energy has vibrations or temperature.", "known_errors": "Against 10 measured activation energies of H₂'s reaction with dangling bonds and of the H's loss, with zero-point terms, HSE06 was 0.35 eV off on average (16% of their size). That missed our marks, but beat predicting no change between like cases. The others' mean misses were: HISS 0.36 eV (17%), r²SCAN 0.39 eV (18%). At the Si and Ge of a channel, its barriers counted from H₂ in the gas were on average 0.33 eV too low (21%), and its energies to free an H atom 0.48 eV too high (18%). Some of the measured barriers count from H₂ dissolved in the oxide, which could move that first error by 0.1 eV (6%) either way. Those are all in Si, SiGe, SiC or SiO₂, and no other material's, passivant's or step's energy was checked. r²SCAN's anharmonic X–H stretches were on average 2.6% from 12 measured ones, some of them on free surfaces. That failed our check, as it did no better between like cases than predicting no change. Against 10 measured levels of dangling bonds at Si and SiC under SiO₂, HSE06 was 0.58 eV off on average (28% of the gap). That failed our check, as it did no better between like cases than predicting no change. On Si its +1/0 levels were on average 0.31 eV too low (28%), and its 0/−1 levels 0.13 eV too high (12%). On SiC those of a C adatom over a second-layer C, which may not be the measured centre, were 2.01 eV too high (62%). On the hollow site, which was tried afterwards, its +1/0 level was 0.43 eV too low (13%), and its 0/−1 level 0.92 eV too high (28%). Against 46 measured levels of main-group defects in bulk crystals, placed in the middle of such stacks' channels, HSE06 gave a value for 43, and was 0.13 eV off on average (7% of the gap). That missed our marks, but beat predicting no change between like cases. Against 24 measured levels of transition metals placed likewise, HSE06 was 0.18 eV off on average (13% of the gap). That passed our check. Against 9 measured levels in insulators, which are less surely assigned, HSE06 gave a value for 7, and was 0.54 eV off on average (8% of the insulator's calculated gap), mostly too low. That missed our marks, but beat predicting no change between like cases. Against 36 measured valence offsets at insulators, HSE06 was 0.73 eV off on average (36% of their size), mostly too low. That missed our marks, but beat predicting no change between like cases. HSE06's isotropic hyperfine couplings were a median of 22% from 9 measured ones. That missed our marks, but beat predicting no change between like cases. This stack's HSE06 barrier for holes from Al₀.₂₅Ga₀.₇₅N into amorphous Si₃N₄, at its (0001) face, is 0.83 eV (19% of the latter layer's calculated gap) under one laboratory's measurement. This stack's HSE06 barrier for electrons from Al₀.₂₅Ga₀.₇₅N into amorphous Si₃N₄, at its (0001) face, is 0.70 eV (94%) over one laboratory's measurement. At the nitride's K centre (a dangling bond on Si with three N behind it), HSE06 had the neutral's spin on that Si, as measured, at 6 of 6 sites, and the measured negative U at 2 of 6 sites (with no value at 1). The mean of its two levels was 1.22 eV too low (27% of the gap). This is no independent check. A 4×4 k-mesh moved r²SCAN's formation energies of seven defects by up to 0.03 eV (about 1%) in a stack on Si that is 12 Å wide, and a Si vacancy's by 0.18 eV (about 5%) in one of 11 Å. The search for forms had one round unless the method says two, and it can miss a lower one, above all in a glass. After one round, a harder search put some charge over 0.1 eV lower in r²SCAN in 18 of 70 random defects, by 0.55 eV on average (19% of those formation energies) and up to 1.3. After two, a third round did so in 8 of 50 others, by 0.47 eV on average (23% of those formation energies) and up to 1.0. A state with fewer than two unpaired electrons had our DFT code's light search for lower electronic states, and its standard one lowered none of 180 such states. In 139 defects, VASP's r²SCAN levels on the same structures differed by 0.02 eV on average (0.8% of the first layer's HSE06 gap). In 73 cases drawn at random, a wider search from another seed found a passivated form over 0.1 eV lower in r²SCAN for 21, by up to 3.44 eV (74% of its binding energy). In 69 cases, VASP's r²SCAN binding energy on the same structures differed by 0.03 eV on average (0.5%).", "notes": ["The stack was built round an H atom at this site, so a larger passivant may have less room than one that was there as the insulator grew.", "In each charge the search preferred forms in which the passivant stays as a cap on that atom. One with other bonds can be lower.", "In HSE06's charge −1 the passivant has left the defect's own atoms, and bonds to Si231.", "In HSE06's charge −2 the passivant has left the defect's own atoms, and bonds to Si231.", "The lone interstitial: In HSE06's charge −1 it brings the new bonds Si190–N245, Si206–N269 and Si206–F293. Charge +1 is lower in part of the gap, with holes in a new bond between two of the stack's anions beside the F.", "Where a charge has rebonded, that goes into its binding and reaction energies too.", "In HSE06 the valence band of amorphous Si₃N₄ reaches into the gap of Al₀.₂₅Ga₀.₇₅N, to 0.60 eV, so a level or a Fermi level under that lies in that band.", "Bare: In HSE06's charge −1 every held start rebonded, so that the defect left the site at which it was made, or spread into the glass. A level to a charge that stayed includes that rearrangement, which needn't be undone when the carrier returns.", "Bare: A level within about 1 eV of an edge of amorphous Si₃N₄ may be that of a carrier which the glass traps by itself, beside the defect.", "With the passivant: In HSE06's charge −1 and −2 every held start rebonded, so that the defect left the site at which it was made, or spread into the glass. A level to a charge that stayed includes that rearrangement, which needn't be undone when the carrier returns.", "With the passivant: In r²SCAN charge 0 lies 0.15 eV lower, by its relaxation alone, once the defect has moved to a site nearby, which isn't counted here.", "With the passivant: A level within about 1 eV of an edge of amorphous Si₃N₄ may be that of a carrier which the glass traps by itself, beside the defect."], "conventions": "Edges, levels and orbitals count from each functional's own valence edge of Al₀.₂₅Ga₀.₇₅N, where that layer comes nearest to the bare defect, though a lone interstitial inside that layer counts from the edge at its own place. A built-in field makes that edge vary with depth, which moves any energy that changes the charge. A binding energy is what it takes to remove the passivant, and a reaction energy is negative where passivation gives energy off. An energy at an edge or at mid-gap has the Fermi level there in Al₀.₂₅Ga₀.₇₅N, and each defect in its lowest held charge. Atoms keep their numbers in the clean stack, added ones follow those, and z runs across the layers. Each near atom is at its periodic image nearest the defect, so a bond may cross the cell's edge. An IAO charge is an atom's charge in our DFT code's intrinsic atomic orbitals.", "band_edges_eV": {"HSE06": {"Al₀.₂₅Ga₀.₇₅N": {"valence": 0.0, "conduction": 3.72}, "amorphous Si₃N₄": {"valence": 0.6, "conduction": 5.05}}, "HISS": {"Al₀.₂₅Ga₀.₇₅N": {"valence": 0.0, "conduction": 4.6}, "amorphous Si₃N₄": {"valence": 0.54, "conduction": 5.82}}, "TASK": {"Al₀.₂₅Ga₀.₇₅N": {"valence": 0.0, "conduction": 3.68}, "amorphous Si₃N₄": {"valence": 0.68, "conduction": 5.19}}, "r²SCAN": {"Al₀.₂₅Ga₀.₇₅N": {"valence": 0.0, "conduction": 2.9}, "amorphous Si₃N₄": {"valence": 0.68, "conduction": 4.23}}, "G₀W₀ from HSE06, in the bulk crystal, on HSE06's scale, with no like correction to the defect's levels": {"known_error": "G₀W₀'s edges aren't shown to be better than the hybrids'. It has no vertex terms or vibrations, its gap of Si is 1.41 eV, or 26% over the 1.12 measured at room temperature, and a start from r²SCAN made seven crystals' gaps 6 to 15% narrower.", "Al₀.₂₅Ga₀.₇₅N": {"valence": -0.83, "conduction": 3.66}}}, "binding_energy_eV": {"against a free F atom": {"with both in charge 0": {"HSE06": 2.41, "HISS": 2.37, "r²SCAN": 2.5}, "with both in charge −1": {"HSE06": 1.88, "HISS": 1.94, "r²SCAN": 2.3}, "at the valence edge": {"HSE06": 2.13, "HISS": 1.88, "r²SCAN": 2.5}, "at mid-gap": {"HSE06": 1.88, "HISS": 1.94, "r²SCAN": 2.3}, "at the conduction edge": {"HSE06": 3.68, "HISS": 4.13, "r²SCAN": 3.75}}, "against interstitial F, as found at one place 4.7 Å into the amorphous Si₃N₄": {"at the valence edge, with that as the fluoride ion": {"HSE06": 1.11, "r²SCAN": 0.51}, "at mid-gap, with that as the fluoride ion": {"HSE06": -1.0, "r²SCAN": -1.13}, "at the conduction edge, with that as the fluoride ion": {"HSE06": -1.05, "r²SCAN": -1.13}, "at the valence edge, with that in its lowest charge, which in HSE06 is +1": {"HSE06": -3.88, "r²SCAN": -2.93}, "at mid-gap, with that in its lowest charge, which in HSE06 is +1": {"HSE06": -2.27, "r²SCAN": -1.68}}}, "reaction_energy_at_mid-gap_eV": {"exchanging atoms with F₂ molecules": {"HSE06": -1.1, "HISS": -1.29, "r²SCAN": -1.45}, "from HF, giving off 1/2 H₂": {"HSE06": 1.8, "HISS": 1.75, "r²SCAN": 1.37}}, "effect on the gap of Al₀.₂₅Ga₀.₇₅N": {"bare, it has a deep level in the gap, with a charge that has rebonded; with the passivant, it has a deep level in the gap, with a charge that has rebonded": ["HSE06", "HISS", "TASK", "r²SCAN"]}, "lowest_held_charges_as_the_Fermi_level_rises_through_that_gap": {"bare": {"HSE06": ["+1", "0", "−1"], "HISS": ["+1", "0", "−1"], "TASK": ["0", "−1"], "r²SCAN": ["0", "−1"]}, "passivated": {"HSE06": ["0", "−1", "−2"], "HISS": ["0", "−1", "−2"], "TASK": ["0", "−1", "−2"], "r²SCAN": ["0", "−1", "−2"]}}, "charge_transition_levels_eV": {"bare": {"+1/0": {"HSE06": 0.29, "HISS": 0.49, "TASK": -0.43}, "0/−1": {"HSE06": 0.91, "HISS": 1.28, "TASK": 0.29, "r²SCAN": 0.44}}, "passivated": {"0/−1": {"HSE06": 1.44, "HISS": 1.72, "TASK": 0.65, "r²SCAN": 0.64}, "−1/−2": {"HSE06": 1.92, "HISS": 2.41, "TASK": 1.42, "r²SCAN": 1.44}}}, "agreement_of_the_functionals": {"spread_of_the_binding_energy_at_mid-gap": "0.42 eV, or 22% of HSE06's binding energy", "all_give_the_reaction_with_the_elements_one_sign": true}, "bare_at_mid-gap_in_HSE06": [{"charge": "−1", "net_spin_moment_mu_B": 0, "atoms": [{"atom": "N169", "bonds_angstrom": {"Si208": 1.707, "Si199": 1.715, "Si231": 1.803}, "bond_angles_degrees": [88.9, 89.0, 110.6], "iao_charge": -1.14, "iao_charge_in_the_clean_stack": -1.04}, {"atom": "N155", "bonds_angstrom": {"H156": 1.025, "Si215": 1.686, "Ga150": 1.922}, "bond_angles_degrees": [112.3, 112.8, 133.9], "iao_charge": -0.98, "iao_charge_in_the_clean_stack": -0.91}, {"atom": "Si231", "bonds_angstrom": {"N278": 1.698, "N266": 1.722, "N280": 1.755, "N169": 1.803}, "bond_angles_degrees": [87.0, 88.6, 113.6, 114.1, 122.3, 127.6], "iao_charge": 1.47, "iao_charge_in_the_clean_stack": 1.49}], "new_bonds_angstrom": {"N169–Si231": 1.8}, "broken_bonds_angstrom": {"N155–Si231": 3.08}, "largest_move_of_a_host_atom_angstrom": {"within 5 Å": 0.77, "beyond": 0.16}, "included_correction_for_periodic_images_eV": 0.11}], "passivated_in_HSE06": [{"charge": "0", "net_spin_moment_mu_B": 0, "atoms": [{"atom": "F293", "bonds_angstrom": {"N169": 1.437}, "iao_charge": -0.25}, {"atom": "N169", "bonds_angstrom": {"F293": 1.437, "Si208": 1.704, "Si199": 1.748}, "bond_angles_degrees": [105.2, 110.4, 112.4], "iao_charge": -0.58, "iao_charge_in_the_clean_stack": -1.04}], "new_bonds_angstrom": {"N169–F293": 1.44}, "largest_move_of_a_host_atom_angstrom": {"within 5 Å": 0.28, "beyond": 0.03}, "localised_orbitals": [{"eV": 5.38, "spin": "both", "filling": 0.0, "share_on_the_near_atoms": 0.4, "largest_shares": {"N169": 0.12, "F293": 0.1, "Si199": 0.05}}], "included_correction_for_periodic_images_eV": 0.0}, {"charge": "−1", "net_spin_moment_mu_B": 1, "atoms": [{"atom": "F293", "bonds_angstrom": {"Si231": 1.634}, "iao_charge": -0.54}, {"atom": "N169", "bonds_angstrom": {"Si208": 1.689, "Si199": 1.71}, "bond_angles_degrees": [113.3], "iao_charge": -0.81, "iao_charge_in_the_clean_stack": -1.04}, {"atom": "N155", "bonds_angstrom": {"H156": 1.024, "Si215": 1.69, "Ga150": 1.906}, "bond_angles_degrees": [112.5, 113.2, 133.8], "iao_charge": -0.99, "iao_charge_in_the_clean_stack": -0.91}, {"atom": "Si231", "bonds_angstrom": {"F293": 1.634, "N278": 1.665, "N266": 1.729, "N280": 1.76}, "bond_angles_degrees": [95.6, 102.0, 107.3, 109.9, 115.6, 122.9], "iao_charge": 1.59, "iao_charge_in_the_clean_stack": 1.49}], "new_bonds_angstrom": {"Si231–F293": 1.63}, "broken_bonds_angstrom": {"N155–Si231": 3.19}, "largest_move_of_a_host_atom_angstrom": {"within 5 Å": 0.84, "beyond": 0.1}, "hirshfeld_spins": {"N169": 0.65}, "hyperfine_couplings_MHz": [{"atom": "F293", "isotope": "F-19", "isotropic": 298.8, "principal_values": [164.1, 165.5, 566.8]}, {"atom": "N169", "isotope": "N-14", "isotropic": 22.0, "principal_values": [-16.2, -15.4, 97.7]}, {"atom": "Si208", "isotope": "Si-29", "isotropic": 29.3, "principal_values": [28.6, 29.4, 30.0]}, {"atom": "Si199", "isotope": "Si-29", "isotropic": 26.6, "principal_values": [24.6, 26.6, 28.5]}], "localised_orbitals": [{"eV": 3.15, "spin": "down", "filling": 0.0, "share_on_the_near_atoms": 0.93, "largest_shares": {"N169": 0.59}}], "included_correction_for_periodic_images_eV": 0.1, "near_atoms_angstrom": {"N169": [0.76, 0.47, -0.3], "F293": [-0.99, -0.84, 0.18], "Si208": [0.42, 0.42, -1.95], "Si199": [1.94, -0.68, 0.18], "Si231": [-0.3, -1.96, -0.79], "N280": [1.24, -2.25, 0.03], "N266": [-0.02, -1.21, -2.32], "N264": [2.39, -0.01, 1.66], "N243": [-0.7, 1.57, -2.39], "H158": [-2.25, -0.92, -1.96], "N287": [0.65, 2.21, 2.11], "H166": [-1.95, 1.81, 1.83], "N151": [2.07, 0.98, -2.45], "H152": [2.71, 0.3, -2.0], "H180": [-0.03, -2.05, 2.73], "H178": [-2.43, -2.24, 1.07], "N278": [-1.57, -3.03, -0.73], "N275": [2.36, 2.58, 0.02], "N185": [3.29, -0.84, -0.87], "Si215": [-1.31, -4.61, -1.47], "N155": [0.19, -4.76, -2.23], "H156": [0.94, -5.0, -1.58], "Ga150": [0.75, -4.78, -4.06]}}, {"charge": "−2", "net_spin_moment_mu_B": 0, "atoms": [{"atom": "F293", "bonds_angstrom": {"Si231": 1.711}, "iao_charge": -0.59}, {"atom": "N169", "bonds_angstrom": {"Si199": 1.655, "Si208": 1.66, "Si231": 1.879}, "bond_angles_degrees": [88.0, 92.4, 117.0], "iao_charge": -1.17, "iao_charge_in_the_clean_stack": -1.04}, {"atom": "N155", "bonds_angstrom": {"H156": 1.022, "Si215": 1.685, "Ga150": 1.888}, "bond_angles_degrees": [112.0, 113.8, 134.1], "iao_charge": -0.98, "iao_charge_in_the_clean_stack": -0.91}, {"atom": "Si231", "bonds_angstrom": {"F293": 1.711, "N278": 1.744, "N266": 1.783, "N169": 1.879, "N280": 1.895}, "iao_charge": 1.53, "iao_charge_in_the_clean_stack": 1.49}], "new_bonds_angstrom": {"N169–Si231": 1.88, "Si231–F293": 1.71}, "broken_bonds_angstrom": {"N155–Si231": 3.62}, "largest_move_of_a_host_atom_angstrom": {"within 5 Å": 1.19, "beyond": 0.59}, "localised_orbitals": [{"eV": 1.04, "spin": "both", "filling": 1.0, "share_on_the_near_atoms": 0.68, "largest_shares": {"N169": 0.34, "N266": 0.12}}], "included_correction_for_periodic_images_eV": 0.45}], "higher_forms_with_the_passivant": {"charge 0": {"r²SCAN": [{"eV_higher": 0.37, "net_spin_moment_mu_B": 0, "new_bonds_angstrom": {"N169–F293": 1.41}}, {"eV_higher": 0.45, "net_spin_moment_mu_B": 0, "new_bonds_angstrom": {"H160–Si201": 1.57, "N169–F293": 1.47, "H178–N278": 1.02}, "broken_bonds_angstrom": {"N177–H178": 2.12, "Si201–N278": 2.78}}]}, "charge −1": {"r²SCAN": [{"eV_higher": 0.98, "net_spin_moment_mu_B": 1, "new_bonds_angstrom": {"Si210–F293": 1.77}}]}, "charge −2": {"r²SCAN": [{"eV_higher": 1.57, "net_spin_moment_mu_B": 0, "new_bonds_angstrom": {"Si210–F293": 1.7}}]}}, "run_times": ["r²SCAN relaxation in our DFT code, 29 runs (291 to 293 atoms): 58 to 2,036 s each on 16 vCPUs (AMD EPYC, AMD EPYC 9755, Intel Xeon, Intel Xeon 6975P-C).", "search of the defect's forms with the learned potential PET-MAD, 5 runs (291 to 293 atoms): 259 to 1,302 s each on 16 vCPUs (AMD EPYC, Intel Xeon).", "r²SCAN single point with a search for lower states in our DFT code, 8 runs (291 to 293 atoms): 110 to 576 s each on 16 vCPUs (AMD EPYC, Intel Xeon, Intel Xeon 6975P-C).", "r²SCAN rough single points on the proposed forms in our DFT code, 12 runs (291 to 293 atoms): 33 to 304 s each on 16 vCPUs (AMD EPYC, AMD EPYC 9755, Intel Xeon, Intel Xeon 6975P-C).", "HSE06 relaxation in our DFT code, 3 runs (292 to 293 atoms): 342 to 1,275 s each on 16 vCPUs (AMD EPYC, Intel Xeon 6975P-C, Intel Xeon Platinum 8259CL).", "HSE06 single point with a search for lower states in our DFT code, 4 runs (291 to 292 atoms): 37 to 41 s each on one H200.", "HSE06 relaxation in our DFT code, 2 runs (291 atoms): 26 to 42 s each on one H200.", "HSE06 relaxation in our DFT code, 5 runs (291 to 292 atoms): 17 to 33 s each on one H100.", "HISS single point with a search for lower states in our DFT code, 4 runs (291 to 292 atoms): 50 to 59 s each on one H200.", "TASK single point with a search for lower states in our DFT code, 4 runs (291 to 292 atoms): 134 to 180 s each on 16 vCPUs (AMD EPYC).", "r²SCAN relaxation in our DFT code, 12 runs (292 atoms): 13 to 29 s each on one H100.", "relaxations with a learned potential, and not DFT, 12 runs (292 to 293 atoms): 6 to 32 s each on one shared H100.", "r²SCAN single point with a search for lower states in our DFT code, 3 runs (292 atoms): 12 to 18 s each on one H100.", "HSE06 single point with a search for lower states in our DFT code, 3 runs (292 atoms): 44 to 54 s each on one H100.", "HISS single point with a search for lower states in our DFT code, 3 runs (292 atoms): 56 to 76 s each on one H100.", "TASK single point with a search for lower states in our DFT code, 3 runs (292 atoms): 13 to 22 s each on one H100.", "HSE06 relaxation in our DFT code (293 atoms): 774 s on 32 vCPUs (AMD EPYC).", "HSE06 single point with a search for lower states in our DFT code, 3 runs (293 atoms): 1,108 to 1,239 s each on 32 vCPUs (AMD EPYC 9755, Intel Xeon)."]}